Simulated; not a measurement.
{"material": "amorphous Sn₀.₆Ta₀.₄O₂.₂ on GaN", "family": "amorphous insulators on GaN and silicon carbide", "design": {"channel": "GaN", "host": "Sn", "guest": "Ta", "share": 0.4, "nitrogen": 0}, "what": "band alignment of amorphous Sn₀.₆Ta₀.₄O₂.₂ on GaN(0001)", "method": "The line-up is the mean of 10 stacks in r²SCAN, and the insulator's edges are the median of 6 vibrating cells in dielectric-dependent PBE0. All were quenched with the learned potential PET-MAD. The channel's edges are HSE06's, with spin–orbit coupling. The code is our DFT code, but for the channel's lattice and spin–orbit shift and the permittivity, which are VASP's. The interfaces are abrupt, with no interlayer. A stack has a gap if r²SCAN gives it over 0.3 eV at its one k-point. The others are averaged in, and the barriers are unsound if they are the majority. The optical permittivity is from r²SCAN in VASP.", "check_against_measurements": {"summary": "Barriers for holes were compared with 18 photoemission values from three groups, mostly of simple oxides on GaN. A change of insulator within one group's values was 0.63 eV off, against 1.03 eV for predicting no change, but among the metal oxides alone it was hardly better than predicting no change. Barriers for electrons failed the same check (1.6 eV off, no better than no change), and oxynitrides, the interface's own dipole and the other properties are unchecked.", "properties": {"barrier for holes": {"bar": "missed, with an error in a change of 0.63 eV, where 0.5 was allowed and predicting no change gives 1.03", "least_change_taken_as_resolved": "0.65 eV"}}, "failed": {"barrier for electrons": "an error in a change of 1.63 eV, against a bar of 0.50 and 1.60 for predicting no change"}}, "known_limit": "Against 12 measured cases on GaN and SiC, ten of this method's conduction edges were within about 0.8 eV, as often high as low. MgO's was about 3 eV too low, and that of an oxide of Al and Ti 1.5 eV too high. So a change in the barrier for electrons between insulators was no better than predicting none.", "caveats": ["By our own rule, a cell is partly crystallised if its cations' strongest Bragg peak is over half a perfect crystal's. Glassy ones have 0.15 to 0.4 of it, and some lie between.", "The hybrid's gaps of these glasses can miss those of real films by about 2 eV either way. Silica's is 9.9 eV against a measured 8.9 (Afanas'ev and Stesmans, 2000), and MgO's barriers on GaN are 2.3 eV for holes and 0.1 for electrons, against a measured 1.2 and 2.8 (Supardan and colleagues, 2019)."], "percent_of_stacks_with_a_gap": 100.0, "channel_gap_ev": 3.154, "values": {"electron_barrier_ev": 0.011, "hole_barrier_ev": 1.268, "insulator_gap_ev": 4.433, "density_g_cm3": 6.333, "optical_permittivity": 3.767}, "standard_errors_of_sampling": {"electron_barrier_ev": 0.122, "hole_barrier_ev": 0.115, "insulator_gap_ev": 0.128, "density_g_cm3": 0.106, "optical_permittivity": 0.045}, "partly_crystallised_but_counted_with_the_rest": {"stacks": "0 of 10", "cells_of_the_glass": "0 of 6"}, "definitions": "The barrier for holes is the channel's valence edge less the insulator's, and that for electrons is the insulator's conduction edge less the channel's. By our own rule, the glass's valence edge passes over one filled level for every 20 anions, which in oxides usually puts it 0.2 to 0.7 eV under the highest, and with nitrogen can put it further. Its conduction edge passes over up to as many empty levels that are spread over fewer than ten atoms.", "run_times": ["r²SCAN and HSE06 on the channel's crystal in our DFT code (4 atoms): 11 s on 16 vCPUs (Intel Xeon).", "melt, quench and vibrations of the glass with PET-MAD, 6 runs (112 atoms): 1,865 to 2,452 s each on 4 vCPUs (AMD EPYC).", "r²SCAN relaxation of the glass in our DFT code, 6 runs (112 atoms): 153 to 952 s each on 16 vCPUs (AMD EPYC, Intel Xeon).", "levels of the glass in our DFT code, once with HSE06 and twice with dielectric-dependent PBE0, 6 runs (112 atoms): 381 to 1,181 s each on 16 vCPUs (AMD EPYC, Intel Xeon).", "melt and quench of the insulator on the channel with PET-MAD, 10 runs (289 atoms): 786 to 1,802 s each on 16 vCPUs (AMD EPYC, Intel Xeon).", "r²SCAN relaxation of the stack in our DFT code, 10 runs (379 atoms): 416 to 886 s each on 16 vCPUs (AMD EPYC, Intel Xeon)."]}